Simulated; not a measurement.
{"formula": "LiTlPbF6", "space_group": "P312", "property": "electric field gradients and quadrupole couplings", "method": {"name": "r²SCAN", "program": "dft", "known_error": "In our tests on 74 crystals, 83 quadrupole couplings of various elements lay typically 10% from the measured ones, and within 25% four times in five, though small ones can be far off."}, "notes": ["The gradients are for atoms at rest. Vzz is the tensor's principal value of largest size. A coupling is the size of eQVzz/h, for the isotope's tabulated quadrupole moment Q (Stone, IAEA, INDC(NDS)-0833, 2021).", "Spin–orbit coupling is left out, which can move the gradients at and beside Tl and Pb. In our tests it moved some heavy elements' by next to nothing, and Bi's in Bi₂Se₃ by over half.", "We haven't compared a gradient at Tl and Pb with measurement, so the known error doesn't cover it.", "The remaining notes are on the crystal's structure and ground state.", "The gap of a halide in r²SCAN is typically 25 to 35% too narrow, by our tests."], "values": {"sites": {"Li": {"Vzz_1e21_V_per_m2": -0.057, "asymmetry": 0.0, "Vzz_axis": "along c", "isotope": "7Li", "quadrupole_coupling_size_MHz": 0.055, "highest_NQR_line_MHz": 0.028}, "Tl": {"Vzz_1e21_V_per_m2": 7.67, "asymmetry": 0.0}, "Pb": {"Vzz_1e21_V_per_m2": -4.76, "asymmetry": 0.0}, "F": {"Vzz_1e21_V_per_m2": 8.97, "asymmetry": 0.47}}}, "structure": {"cell": {"a": 5.482, "c": 5.301}, "sites": [["Li", "1a", 0, 0, 0], ["Tl", "1c", "1/3", "2/3", 0], ["Pb", "1f", "2/3", "1/3", 0.5], ["F", "6l", 0.0168, 0.3164, 0.2187]], "relaxed_in": "r²SCAN", "starting_structure": "a calculated one from the Alexandria database"}, "ground_state": {"method": "r²SCAN", "program": "dft", "energy_above_hull_meV_per_atom": 51, "magnetic_order": "none"}, "run_times": {"this_property": ["r²SCAN single point with electric field gradients (9 atoms, 7×7×7 k-mesh): 22 s on 4 vCPUs (Intel Xeon)."]}}